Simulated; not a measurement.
{"formula": "Ca2Pd3CuGe4", "space_group": "P-4m2", "property": "plasma frequency and Fermi velocity", "method": {"name": "r²SCAN", "program": "The DFT code and BoltzTraP2 26.3.1", "known_error": "In our tests on 28 metals, its plasma frequencies missed the measured ones by 13% in the median and were mostly too high, most of all in the magnets Fe and FeSn, at 1.7 and 2.6 times the measured."}, "notes": ["BoltzTraP2 interpolated the bands from 720 irreducible k-points. The sums over the Fermi surface are at 300 K, without spin–orbit coupling. The plasma frequency is Drude's, unscreened. All electrons are taken to have one mean free path λ, which isn't calculated. Correlations that make electrons heavier are left out."], "values": {"plasma_frequency_eV": 5.3, "rms_fermi_velocity_1e5_m_per_s": 6.82, "resistivity_times_mean_free_path_1e-16_ohm_m2": 12.3, "lowest_plasma_frequency_eV": 3.74, "highest_plasma_frequency_eV": 5.92, "resistivity_times_mean_free_path_along_best_axis_1e-16_ohm_m2": 9.6, "resistivity_times_mean_free_path_along_worst_axis_1e-16_ohm_m2": 28.5}, "structure": {"cell": {"a": 4.25, "c": 10.242}, "sites": [["Ca", "2g", 0, 0.5, 0.2471], ["Pd", "1a", 0, 0, 0], ["Pd", "2g", 0, 0.5, 0.6329], ["Cu", "1b", 0.5, 0.5, 0], ["Ge", "1c", 0.5, 0.5, 0.5], ["Ge", "1d", 0, 0, 0.5], ["Ge", "2g", 0, 0.5, 0.8745]], "relaxed_in": "r²SCAN", "starting_structure": "a calculated one from the Alexandria database"}, "ground_state": {"method": "r²SCAN", "program": "dft", "energy_above_hull_meV_per_atom": 49, "magnetic_order": "none"}, "notes_on_the_results": {"notes": ["The plasma frequency is 5.92 eV in the ab plane and 3.74 along c, with a root mean square of 5.30. On their own k-mesh, these sums have 0.43 states per eV and atom at the Fermi level.", "The resistivity times λ is 9.60 × 10⁻¹⁶ Ω m² in the ab plane and 28.5 along c, with a harmonic mean of 12.3."]}, "run_times": {"this_property": ["r²SCAN single point with band energies (10 atoms, 256 k-points, bands at 50 k-points): 29 s on 4 vCPUs (AMD EPYC).", "r²SCAN single point with band energies, 6 runs (10 atoms, 256 k-points): from 15 s (bands at 126 k-points) to 36 s (bands at 320 k-points) on 16 vCPUs (AMD EPYC), summing to 2.9 min.", "BoltzTraP2, band interpolation and Boltzmann transport, 4 runs (10 atoms, 7 bands): from 6 s (50 irreducible k-points) to 10 s (720 irreducible k-points) on 4 vCPUs (AMD EPYC), summing to 33 s.", "Together these used 50 vCPU-minutes."]}}